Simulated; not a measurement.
{"formula": "Y3RhPt2Ga2Sn", "space_group": "Amm2", "property": "orbital make-up of the electronic states", "method": {"name": "r²SCAN, with Löwdin's projections of the states", "program": "our DFT code", "known_error": "In our tests on 61 crystals, our DFT code and VASP agreed within 0.05 eV on a centre and 1 point on a share nine times in ten, but another choice of orbitals often changes a share by 10 to 60% of itself, and typically moves a centre by 0.1 eV, or by 0.3 for an early metal's d and 0.7 for a metal's p."}, "notes": ["Our DFT code projects the states on free atoms' orbitals, made orthogonal by Löwdin's method, and our own script averages over energy, so counts and shares are approximate.", "A shell's centre is the mean energy of the middle 80% of its filled states, over all its element's atoms, and its marks are the means around their 10% and 90% points. Its count includes its share of the bonds, so a formally empty shell has one too.", "Energies are from the Fermi level, and states are counted down to −12 eV, or −17 for Y 4d, Ga 4s, Ga 4p, Sn 5s and Sn 5p. A shell may have gaps between its marks, so its centre is a mean and needn't be a level. Weight in a distant band can pull a mark far out, and the centre too.", "Densities of states are of both spins, and are converged to about 5%, except beside narrow peaks and in dips. Those at the Fermi level are averaged over about 0.1 eV, so beside a steep edge they take in its tail.", "The rest of the states lies in shells that aren't named, such as most elements' outer s, or in no orbital, as between the atoms. Most metals' empty p shells aren't projected on, so their neighbours' counts and shares take in part of that weight.", "The d shell of Y is wide enough to take in part of the neighbours' states, so its weight in the filled states and at the Fermi level can be too high.", "These states are calculated without spin–orbit coupling, which would split Pt 5d and Sn 5p."], "structure": {"cell": {"a": 3.757, "b": 12.857, "c": 7.469}, "sites": [["Y", "2a", 0, 0, 0], ["Y", "4d", 0, 0.2078, 0.4006], ["Rh", "2a", 0, 0, 0.6178], ["Pt", "4e", 0.5, 0.1682, 0.1022], ["Ga", "4e", 0.5, 0.1277, 0.7293], ["Sn", "2b", 0.5, 0, 0.3544]], "relaxed_in": "r²SCAN", "starting_structure": "a calculated one from the Open Quantum Materials Database"}, "values": {"filled_shells": {"Y 4d": {"electrons_per_atom": 2.1, "centre_eV": -2.71, "lower_mark_eV": -6.1, "upper_mark_eV": -0.2}, "Rh 4d": {"electrons_per_atom": 8.4, "centre_eV": -2.44, "lower_mark_eV": -4.1, "upper_mark_eV": -1.0}, "Pt 5d": {"electrons_per_atom": 9.0, "centre_eV": -3.57, "lower_mark_eV": -4.4, "upper_mark_eV": -2.4}, "Ga 4s": {"electrons_per_atom": 1.2, "centre_eV": -6.49, "lower_mark_eV": -8.1, "upper_mark_eV": -2.3}, "Ga 4p": {"electrons_per_atom": 2.2, "centre_eV": -2.6, "lower_mark_eV": -5.6, "upper_mark_eV": -0.3}, "Sn 5s": {"electrons_per_atom": 1.3, "centre_eV": -7.83, "lower_mark_eV": -9.3, "upper_mark_eV": -2.7}, "Sn 5p": {"electrons_per_atom": 2.8, "centre_eV": -2.98, "lower_mark_eV": -5.6, "upper_mark_eV": -0.4}}, "states_at_the_fermi_level_per_eV_per_atom": 0.66, "mean_states_per_eV_per_atom_in_ranges_from_the_fermi_level": {"−1.5 to 0 eV": 0.55, "−0.3 to 0 eV": 0.71, "0 to 0.3 eV": 0.51, "0 to 1.5 eV": 0.34}, "shares_at_the_fermi_level_percent": {"Y 4d": 39, "Ga 4p": 25, "Rh 4d": 9, "Sn 5p": 9, "Pt 5d": 6, "Ga 4s": 1, "the rest": 11}, "states_at_the_fermi_level_per_eV_per_atom_of_its_element": {"Y 4d": 0.77, "Rh 4d": 0.55, "Pt 5d": 0.17, "Ga 4s": 0.027, "Ga 4p": 0.73, "Sn 5s": 0.028, "Sn 5p": 0.54}}, "ground_state": {"method": "r²SCAN", "program": "our DFT code", "energy_above_hull_meV_per_atom": 22, "magnetic_order": "none"}, "notes_on_the_results": {"notes": ["Within 1.5 eV of the Fermi level the density of states, per eV and atom and averaged over about 0.1 eV, is highest (0.73) at −0.10 eV. It stays above half of that from −1.58 to +0.53 eV, which reaches beyond those 1.5 eV. Within 1.5 eV of the Fermi level it is lowest (0.23) at +1.25 eV."]}, "run_times": {"this_property": ["Our DFT code, r²SCAN single point with density of states (9 atoms, 360 k-points, 1,800-point k-mesh for the density of states): 49 s on 16 vCPUs (AMD EPYC)."]}}